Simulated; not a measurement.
{"formula": "Ag3InZrTe4", "space_group": "P-43m", "property": "orbital make-up of the electronic states", "method": {"name": "r²SCAN+rVV10, with Löwdin's projections of the states", "program": "our DFT code", "known_error": "In our tests on 61 crystals, our DFT code and VASP agreed within 0.05 eV on a centre and 1 point on a share nine times in ten, but another choice of orbitals often changes a share by 10 to 60% of itself, and typically moves a centre by 0.1 eV, or by 0.3 for an early metal's d and 0.7 for a metal's p."}, "notes": ["Our DFT code projects the states on free atoms' orbitals, made orthogonal by Löwdin's method, and our own script averages over energy, so counts and shares are approximate.", "A shell's centre is the mean energy of the middle 80% of its filled states, over all its element's atoms, and its marks are the means around their 10% and 90% points. Its count includes its share of the bonds, so a formally empty shell has one too.", "The shares of the highest filled and the lowest empty state are means over any states that are degenerate with them. Those within 0.3 eV can differ, since a flatter band nearby can outweigh that state.", "The rest of the states lies in shells that aren't named, such as most elements' outer s, or in no orbital, as between the atoms. Most metals' empty p shells aren't projected on, so their neighbours' counts and shares take in part of that weight.", "These states are calculated without spin–orbit coupling, which would split In 5p and Te 5p.", "The remaining notes are on the crystal's structure and ground state.", "r²SCAN+rVV10 puts Cu's and Ag's filled d levels too high, so such a compound's gap is typically 0.6 to 1.1 eV too narrow, and can close."], "values": {"filled_shells": {"Ag 4d": {"electrons_per_atom": 9.9, "centre_eV": -3.89, "lower_mark_eV": -4.5, "upper_mark_eV": -2.4}, "In 5s": {"electrons_per_atom": 1.8, "centre_eV": -3.16, "lower_mark_eV": -6.3, "upper_mark_eV": 0.0}, "In 5p": {"electrons_per_atom": 1.2, "centre_eV": null, "lower_mark_eV": null, "upper_mark_eV": -1.8}, "Zr 4d": {"electrons_per_atom": 3.1, "centre_eV": -2.18, "lower_mark_eV": null, "upper_mark_eV": -0.1}, "Te 5s": {"electrons_per_atom": 1.8, "centre_eV": -11.0, "lower_mark_eV": -11.3, "upper_mark_eV": -8.4}, "Te 5p": {"electrons_per_atom": 4.5, "centre_eV": -2.47, "lower_mark_eV": -4.6, "upper_mark_eV": -0.6}}, "shares_within_0.3_eV_of_the_valence_band_top_percent": {"In 5s": 31, "Te 5p": 29, "Zr 4d": 24, "Te 5s": 7, "Ag 4d": 3, "the rest": 6}, "shares_within_0.3_eV_of_the_conduction_band_bottom_percent": {"Zr 4d": 51, "In 5p": 24, "Te 5p": 8, "Te 5s": 5, "Ag 4d": 2, "the rest": 10}, "shares_of_the_highest_filled_state_percent": {"Zr 4d": 32, "In 5s": 31, "Te 5p": 26, "Te 5s": 6, "Ag 4d": 2, "the rest": 3}, "shares_of_the_lowest_empty_state_percent": {"Zr 4d": 49, "In 5p": 26, "Te 5s": 7, "Te 5p": 6, "Ag 4d": 2, "the rest": 11}}, "structure": {"cell": {"a": 6.732}, "sites": [["Ag", "3c", 0, 0.5, 0.5], ["In", "1a", 0, 0, 0], ["Zr", "1b", 0.5, 0.5, 0.5], ["Te", "4e", 0.2652, 0.2652, 0.2652]], "relaxed_in": "r²SCAN+rVV10", "starting_structure": "a calculated one from the Open Quantum Materials Database"}, "ground_state": {"method": "r²SCAN+rVV10", "program": "our DFT code", "energy_above_hull_meV_per_atom": 177, "magnetic_order": "none"}, "notes_on_the_results": {"notes": ["Part of In 5p lies far down, among the s bands, which pull its lower mark down to −11.0 eV, and can pull its centre too, which comes out at −4.19 eV, so neither is given as a value.", "Part of Zr 4d lies far down, among the s bands, which pull its lower mark down to −6.5 eV, so that isn't given as a value.", "Energies are from the valence-band top, and states are counted down to −12 eV, or −17 for In 5s, In 5p, Zr 4d, Te 5s and Te 5p. A shell may have gaps between its marks, so its centre is a mean and needn't be a level. Weight in a distant band can pull a mark far out, and the centre too."]}, "run_times": {"this_property": ["Our DFT code, r²SCAN+rVV10 single point with density of states (9 atoms, 4×4×4 k-mesh, 9×9×9 k-mesh for the density of states): 17 s on 16 vCPUs (AMD EPYC)."]}}